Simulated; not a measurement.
{"formula": "Pd4Cu3Zn", "space_group": "I4/mmm", "property": "orbital make-up of the electronic states", "method": {"name": "r²SCAN, with Löwdin's projections of the states", "program": "our DFT code", "known_error": "In our tests on 61 crystals, our DFT code and VASP agreed within 0.05 eV on a centre and 1 point on a share nine times in ten, but another choice of orbitals often changes a share by 10 to 60% of itself, and typically moves a centre by 0.1 eV, or by 0.3 for an early metal's d and 0.7 for a metal's p."}, "notes": ["Our DFT code projects the states on free atoms' orbitals, made orthogonal by Löwdin's method, and our own script averages over energy, so counts and shares are approximate.", "A shell's centre is the mean energy of the middle 80% of its filled states, over all its element's atoms, and its marks are the means around their 10% and 90% points. Its count includes its share of the bonds, so a formally empty shell has one too.", "In our tests against measurement (in arXiv:1505.05245 and arXiv:2007.11150), r²SCAN put the d states of Zn and Cd 1.6 to 3.2 eV too high.", "Energies are from the Fermi level, and states are counted down to −12 eV, or −17 for Zn 3d. A shell may have gaps between its marks, so its centre is a mean and needn't be a level. Weight in a distant band can pull a mark far out, and the centre too.", "Densities of states are of both spins, and are converged to about 5%, except beside narrow peaks and in dips. Those at the Fermi level are averaged over about 0.1 eV, so beside a steep edge they take in its tail."], "caution": "Some of these results are doubtful; see the notes after them.", "values": {"filled_shells": {"Pd 4d": {"electrons_per_atom": 9.5, "centre_eV": -2.64, "lower_mark_eV": -4.6, "upper_mark_eV": -0.8}, "Cu 3d": {"electrons_per_atom": 9.8, "centre_eV": -2.03, "lower_mark_eV": -3.8, "upper_mark_eV": -0.8}, "Zn 3d": {"electrons_per_atom": 10.0, "centre_eV": -6.98, "lower_mark_eV": -7.1, "upper_mark_eV": -6.1}}, "states_at_the_fermi_level_per_eV_per_atom": 0.23, "mean_states_per_eV_per_atom_in_ranges_from_the_fermi_level": {"−1.5 to 0 eV": 1.94, "−0.3 to 0 eV": 0.28, "0 to 0.3 eV": 0.18, "0 to 1.5 eV": 0.23}, "shares_at_the_fermi_level_percent": {"Pd 4d": 32, "Cu 3d": 24, "the rest": 44}, "states_at_the_fermi_level_per_eV_per_atom_of_its_element": {"Pd 4d": 0.15, "Cu 3d": 0.15, "Zn 3d": 0.007}}, "structure": {"cell": {"a": 4.228, "c": 11.958}, "sites": [["Pd", "8g", 0, 0.5, 0.1251], ["Cu", "2a", 0, 0, 0], ["Cu", "4e", 0, 0, 0.2486], ["Zn", "2b", 0, 0, 0.5]], "relaxed_in": "r²SCAN", "starting_structure": "a calculated one from the Alexandria database"}, "ground_state": {"method": "r²SCAN", "program": "our DFT code", "energy_above_hull_meV_per_atom": 0, "magnetic_order": "none"}, "notes_on_the_results": {"notes": ["Within 1.5 eV of the Fermi level the density of states, per eV and atom and averaged over about 0.1 eV, is highest (3.85) at −1.35 eV. It stays above half of that from −1.68 to −1.07 eV, which reaches beyond those 1.5 eV. Within 1.5 eV of the Fermi level it is lowest (0.13) at +0.30 eV.", "The rest of the states lies in shells that aren't named, such as most elements' outer s, or in no orbital, as between the atoms. At the Fermi level it is so large that the named shells are a poor description. Most metals' empty p shells aren't projected on, so their neighbours' counts and shares take in part of that weight."]}, "run_times": {"this_property": ["Our DFT code, r²SCAN single point with density of states (8 atoms, 9×9×9 k-mesh, 17×17×17 k-mesh for the density of states): 25 s on 16 vCPUs (AMD EPYC)."]}}